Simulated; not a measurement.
{"material": "amorphous Al₆₂P₂₅Na₁₃ oxide", "nominal_atomic_percent": {"Al": 23.66, "Na": 4.96, "O": 61.83, "P": 9.54}, "how_its_cells_were_made": "The learned potential PET-MAD-S 1.6 cooled 6 melts of about 100 atoms (starting temperature 3600 to 4200 K) at 79 to 92 K/ps, with its pressure corrected to DFT's, to 45% of their starting temperature, and then to 300 K in a few ps. VASP, in r²SCAN+rVV10 without spin, then relaxed each glass's atoms and volume at 0 K. Springs kept the hot anions from pairing. So fast a quench leaves more disorder than a real glass has, and the composition may really crystallise or unmix.", "cell": "Number 2 of 6. One cell's values scatter about the glass's.", "atoms_in_the_cell": {"Al": 23, "Na": 5, "O": 62, "P": 10}, "structure": {"method": "A learned potential's quench, last relaxed in r²SCAN+rVV10 by our DFT code.", "cubic_cell_side_angstrom": 10.83, "positions_angstrom": {"Al": [[0.46, 5.81, 5.32], [10.06, 6.27, 2.52], [7.26, 6.87, 1.73], [2.78, 7.45, 6.04], [4.75, 9.99, 4.8], [5.01, 0.97, 8.39], [8.06, 6.13, 4.27], [0.98, 3.76, 9.22], [10.42, 9.53, 2.58], [6.09, 3.42, 8.48], [3.52, 7.44, 9.02], [2.14, 0.57, 5.73], [9.11, 1.82, 2.16], [8.68, 7.75, 7.15], [7.71, 8.74, 4.47], [4.51, 0.08, 1.7], [2.22, 3.15, 4.19], [4.73, 3.19, 2.29], [2.69, 8.96, 3.46], [0.15, 8.96, 5.14], [0.9, 9.01, 7.75], [7.55, 1.48, 10.42], [4.7, 2.31, 5.5]], "Na": [[9.9, 8.5, 10.68], [2.26, 6.06, 0.73], [7.3, 0.72, 6.18], [10.83, 0.79, 0.08], [10.46, 2.6, 5.42]], "O": [[9.41, 9.25, 4.21], [5.91, 6.36, 0.78], [1.51, 1.6, 4.53], [1.27, 7.38, 5.1], [6.39, 2.3, 4.83], [4.03, 6.07, 10.03], [0.3, 5.97, 7.08], [10.37, 3.4, 8.18], [4.29, 4.53, 1.14], [5.04, 7.84, 8.12], [6.46, 9.85, 4.93], [10.15, 8.68, 6.76], [7.83, 3.55, 8.14], [3.28, 5.82, 6.38], [5.96, 4.41, 10.04], [5.84, 8.99, 10.04], [3.97, 10.2, 3.21], [0.24, 5.44, 9.54], [7.76, 10.49, 10.46], [1.14, 4.34, 4.84], [6.04, 9.97, 1.46], [3.68, 8.5, 4.94], [8.55, 2.63, 3.68], [9.87, 6.12, 4.32], [4.72, 1.71, 1.48], [6.36, 3.73, 2.78], [10.51, 2.8, 1.57], [5.7, 10.26, 7.88], [4.01, 2.99, 3.92], [10.2, 7.88, 1.98], [7.91, 7.37, 5.66], [2.57, 8.19, 10.28], [3.34, 10.23, 0.59], [0.23, 7.78, 8.92], [4.87, 4.56, 7.75], [2.68, 8.15, 1.89], [1.1, 10.42, 8.84], [8.99, 1.75, 9.43], [9.05, 1.73, 6.9], [1.05, 9.53, 3.63], [7.8, 2.04, 1.13], [2.48, 8.0, 7.68], [1.38, 9.86, 6.16], [0.45, 5.2, 1.94], [7.74, 8.27, 0.71], [8.42, 5.71, 2.3], [1.71, 1.43, 7.2], [7.48, 8.61, 8.14], [9.06, 6.48, 8.31], [5.44, 2.15, 7.19], [1.36, 1.95, 9.55], [1.44, 3.9, 0.13], [3.38, 0.62, 8.84], [6.07, 1.8, 9.51], [9.73, 0.2, 2.07], [2.4, 4.34, 8.26], [3.98, 0.56, 5.61], [7.09, 7.49, 3.37], [3.35, 3.33, 6.18], [0.93, 9.61, 0.79], [2.0, 3.33, 2.42], [7.47, 4.58, 4.82]], "P": [[5.08, 5.29, 0.05], [2.34, 9.09, 0.67], [7.19, 3.31, 3.98], [1.89, 0.9, 8.6], [9.06, 2.6, 8.12], [0.86, 3.76, 1.52], [3.46, 4.5, 7.17], [10.59, 6.37, 8.46], [6.89, 9.48, 0.33], [6.05, 8.91, 8.47]]}}, "density": {"method": "The volume that VASP's r²SCAN+rVV10 gave after the learned potential's quench.", "known_error": "It was 4% from the measured density (root mean square) in 45 oxide glasses and dense films.", "g_per_cm3": 2.66}, "thermal_conductivity": {"method": "Calculated by the harmonic theory of Allen and Feldman, in r²SCAN+rVV10 without spin, by our plane-wave PAW DFT code. That relaxed the cell's atoms again at its volume, to 0.003 eV/Å, and found its force constants by perturbation theory, at 500 eV and Γ. They were interpolated to 4×4×4 wavevectors, with the long-ranged forces of the Born charges. A mode's diffusivity sums its couplings to the others by the heat flux, and we gave that sum's delta function a Gaussian's standard deviation of 1.5 meV, which is four spacings of the lower half of the modes. The modes have Bose–Einstein statistics, and the structure is frozen at every temperature. Anharmonicity, the long free paths of sound waves, any electrons' heat and a film's interfaces are left out.", "known_error": "It usually reads low, and it failed its check on films. For about 55 bulk oxide glasses at room temperature, it gave a median 0.8 of the measured value, and 0.65 to 1.1 for eight in ten. About a quarter of those were measured as diffusivities, which we multiplied by our own heat capacities. For 19 oxide and nitride films the median was 0.8 too, but that range was 0.5 to 1.6, and it predicted the changes between one laboratory's films no better than assuming none. In–Zn and In–Ga–Zn oxides read 0.45 to 0.75, and no oxide of Hf or Zr could be checked. Other temperatures are nearly unchecked, and the cold values can be much lower still, as Si₃N₄'s was at 100 K.", "at_300_k_w_per_m_k": 0.981, "along_x_y_and_z_at_300_k_w_per_m_k": [0.973, 1.0, 0.966], "by_temperature_w_per_m_k": {"100 K": 0.469, "150 K": 0.665, "200 K": 0.806, "250 K": 0.907, "300 K": 0.981, "400 K": 1.08, "500 K": 1.14, "600 K": 1.17}}, "dielectric_response": {"method": "Perturbation theory in r²SCAN+rVV10 by our DFT code, on a shifted 2×2×2 mesh, with the ions' part from the harmonic modes at Γ. One soft mode can dominate that part in a cell.", "known_error": "These weren't themselves checked against measurements. In 356 oxide cells both constants were a median 2% above those of a method in VASP, whose static constant erred by about 25% against measured oxides. That one was 1.6 to 1.8 times too high for five of nine films with much La or Zr, and only 0.4 to 0.6 of the four highest measured constants, those of Nb₂O₅, SrTa₂O₆, LaLuO₃ and a bismuth borate.", "electronic_dielectric_constant": 2.4, "static_dielectric_constant": 6.07, "mean_born_charges_e": {"Al": 2.71, "Na": 1.09, "O": -1.65, "P": 3.46}}, "run_times": ["r²SCAN+rVV10 relaxation, perturbation theory with a field and Allen–Feldman sums in our DFT code (100 atoms): 378 s on 16 vCPUs (AMD EPYC)."]}